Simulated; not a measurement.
{"formula": "Zn3Ga3Sn", "space_group": "P6_3/mmc", "property": "electric field gradients and quadrupole couplings", "method": {"name": "r²SCAN", "program": "dft", "known_error": "In our tests on 74 crystals, 83 quadrupole couplings of various elements lay typically 10% from the measured ones, and within 25% four times in five, though small ones can be far off."}, "notes": ["The gradients are for atoms at rest. Vzz is the tensor's principal value of largest size. A coupling is the size of eQVzz/h, for the isotope's tabulated quadrupole moment Q (Stone, IAEA, INDC(NDS)-0833, 2021).", "Spin–orbit coupling is left out, which can move the gradients at and beside Sn. In our tests it moved some heavy elements' by next to nothing, and Bi's in Bi₂Se₃ by over half.", "The remaining notes are on the crystal's structure and ground state.", "r²SCAN puts grey tin, the reference for Sn, about 0.1 eV per atom too far below white tin, the metal (against the real difference in Mehl et al., arXiv:2010.07168). So a metal's formation energy can be about 0.1 eV too high for each Sn atom, as our fit to measured intermetallics also finds, with a wide scatter. That changes its energy above the hull only where elemental Sn is a competing phase."], "caution": "Some of these results are doubtful; see the notes after them.", "values": {"sites": {"Zn": {"Vzz_1e21_V_per_m2": -1.76, "asymmetry": 0.71, "isotope": "67Zn", "quadrupole_coupling_size_MHz": 5.18, "highest_NQR_line_MHz": 1.44}, "Ga": {"Vzz_1e21_V_per_m2": -5.39, "asymmetry": 0.87, "Vzz_axis": "at right angles to c", "isotope": "69Ga", "quadrupole_coupling_size_MHz": 22.3, "highest_NQR_line_MHz": 12.5}, "Sn": {"Vzz_1e21_V_per_m2": null}}}, "structure": {"cell": {"a": 7.844, "c": 4.848}, "sites": [["Zn", "6h", 0.5452, 0.0904, 0.25], ["Ga", "6h", 0.8865, 0.773, 0.25], ["Sn", "2c", "1/3", "2/3", 0.25]], "relaxed_in": "r²SCAN", "starting_structure": "a calculated one from the Alexandria database"}, "ground_state": {"method": "r²SCAN", "program": "dft", "energy_above_hull_meV_per_atom": 129, "magnetic_order": "none"}, "notes_on_the_results": {"notes": ["In 10²¹ V/m², Vzz comes out as −1.72 (asymmetry 0.00) at Sn. That isn't given as a value, since it changes much with the k-points.", "By Löwdin's projections, Ga's p orbital along the axis of Vzz holds 0.87 electrons, and the two across it 0.67 each on average. These counts move charge from anions to cations, so they compare only between sites with like neighbours, and to about 0.03 electron. In our tests an imbalance of under 0.2 electron followed the gradient poorly.", "At Zn, a coarser mesh of k-points may change the gradient by up to a quarter, or by 0.04 × 10²¹ V/m² where it is small.", "Where the asymmetry is near 1, Vzz's sign and axis say little."]}, "run_times": {"this_property": ["r²SCAN single point with electric field gradients (14 atoms, 832 k-points): 17 s on 16 vCPUs (Intel Xeon).", "r²SCAN single point with electric field gradients (14 atoms, 490 k-points): 25 s on 4 vCPUs (AMD EPYC).", "r²SCAN single point (14 atoms, 490 k-points): 33 s on 4 vCPUs (AMD EPYC).", "Together these used 8.4 vCPU-minutes."]}}